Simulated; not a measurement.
{"fragment": "Al(C2H5)3", "formula": "AlC6H15", "covered_by": "Co*, 16 in the cell, or 17.6 a nm²", "face": "CoAl(110)", "about": "Part of a network of reactions for the thermal atomic layer deposition of CoAl on itself. The slab was cut from the crystal at rev-vdW-DF2's lattice (a = 2.839 Å), and is 6.2 Å thick, with its lowest 50% of atoms held and Al and Co outermost. It's the face that NiAl and RhAl have lowest in rev-vdW-DF2, and its surface energy is 5% above that of CoAl's own lowest, (210), at the middle of the film's range of chemical potentials. In rev-vdW-DF2's tests of this slab with Cl, CO and an adatom, a finer k-mesh than the energies' moved an energy of adsorption by up to 0.02 eV (0.8%), a wider cell (where the site was the same) by 0.006 eV (0.3%), and more held layers by 0.04 eV (1.9%), where the percentages are of those energies' mean size. The clean slab has no moment in rev-vdW-DF2, but r²SCAN+rVV10 has a magnetic state that is 41 meV an atom lower, which isn't used.", "method": "Plane-wave PAW DFT in our DFT code. rev-vdW-DF2 made the structures and vibrations, from starts that learned potentials proposed, and r²SCAN+rVV10, optB88-vdW and RPBE are single points on those structures. optB88-vdW is close kin to rev-vdW-DF2, so their agreement shows little. RPBE has no dispersion, so it binds large fragments too weakly, to the slab and to each other. A star marks what is adsorbed. Energies are electronic, with no zero-point energy unless they say so. PET-MAD ran with D3 dispersion. The slab is Al32Co32, with its lowest 32 atoms held, in a cell of 0.91 nm² by 27.5 Å, with a dipole correction. Its k-mesh is 2×2 shifted for structures and 3×3 shifted for energies, which are extrapolated from a Gaussian smearing of 0.2 eV. Each energy had a search for lower electronic states. rev-vdW-DF2's also tested for a magnet, and the other methods have spin only where it found one. In a bond or a structure the slab's atoms are marked (s) and the layer's (l), and z is from the slab's highest atom under the layer alone. Atoms count as bonded within 1.22 times the sum of their covalent radii plus 0.1 Å, and hollows of different stacking aren't told apart. Wavenumbers are with the slab held still, so by the reduced mass the stretch of a bond to one of its atoms is too low, by up to about half where that atom is much the lighter. The layer is held still too, so the stretch of a heavy atom's bond to one of its light atoms can be several times too low. The layer serves as the surface. Its atoms stay near their places in the lowest arrangement found in which all touch the slab, and none of the slab's moves by over about 1.8 Å. Each energy is taken against that layer alone. Whatever the equation names is added to the whole layer. Whether such a layer would form, or last at a process's temperature, isn't tested here.", "the_layer_alone_in_rev-vdW-DF2": {"copies_by_their_bonds": {"Co to 2 Al and 2 Co": 16}, "contacts_of_bonding_length_between_copies": {"Co–Co": 32}}, "known_errors": ["Against 9 binding energies of H, O and small molecules on Ru, Rh and Ir, derived from measurements, the mean absolute error was 0.33 eV (29% of the mean size) in rev-vdW-DF2, 0.49 (43%) in r²SCAN+rVV10, 0.33 (29%) in optB88-vdW and 0.29 (25%) in RPBE. In rev-vdW-DF2, all of them were too strong. RPBE's error is mostly that of NH₃ and two alkanes, which it binds too weakly or not at all. In rev-vdW-DF2, 7 differences between them of over 0.2 eV (0.61 on average) were 25% off, and 100% had the right sign. So rev-vdW-DF2 missed our pass mark (0.2 eV and 25%, with differences under 50% off and 85% right in sign). Trends between faces are barely tested. No measured case had a halogen, a precursor or a large ligand, or was on Mo or a compound.", "In all 26 whole reactions that were checked against tabulated enthalpies (of metal halides, carbonyls and RuO₄), all four methods put the way from the gaseous precursor to the film too far uphill, by a mean 1.6 to 1.9 eV a molecule (47% to 57% of the mean size). Their spread doesn't show this error, and how it's shared among the steps is unknown.", "That check is of clean faces. Among spectators only two values were checked, water's binding among O on Ru and CO's barrier to burning among O on Rh (with 0.44 of a layer, against the measured 0.5), and the mean absolute error was 0.18 eV (20% of the mean size) in rev-vdW-DF2, 0.33 (37%) in r²SCAN+rVV10, 0.18 (21%) in optB88-vdW and 0.27 (30%) in RPBE. These are too few for a pass.", "A lower arrangement may exist. A fragment that is no step's reactant has seldom had such a start.", "Of 161 random states and tops on covered faces, a search twice as long from another seed found one lower by over 0.1 eV for 29 (18%), by 1.12 eV at most, and only a higher one for 25. It found one for 1 of the 2 that had none.", "In 14 random cases with no spin in the narrower cells, VASP's r²SCAN+rVV10 gave the saddles' heights over their two ends within 0.008 eV of this program's on average (1.0% of their mean size), and 0.04 eV at worst."], "search": "The learned potential PET-MAD relaxed 112 starts, and then 96 changes to the lowest. The starts brought the free molecule down onto the layer, and as that could bond its centre to the surface, 72 more were docked. Another learned potential relaxed the lowest again, with more starts. DFT relaxed 6 of the proposed structures.", "reaction": "Al(C2H5)3(g) → Al(C2H5)3*", "its_energy_eV": {"covered": {"rev-vdW-DF2": -2.03, "r²SCAN+rVV10": -2.64, "optB88-vdW": -2.01, "RPBE": -0.14, "range": "2.50 eV, 147% of their mean size (0.63 eV without RPBE)", "signs": "agree"}}, "in_rev-vdW-DF2": {"bonded": "Al to 3 Co; C to 1 Co (×2)", "bonds_to_the_slab_Å": {"Al1–Co(l)": [2.44, 2.5, 2.52], "C2–Co(l)": [2.11], "C9–Co(l)": [2.33]}, "own_bonds_Å": {"Al1–C2": 2.24, "C2–C5": 1.53, "Al1–C9": 2.08, "C9–C12": 1.54, "Al1–C16": 1.99, "C16–C19": 1.53}, "bader_charge_e": 0.22, "bader_charges_e": {"Al1": 2.07, "C2": -0.44, "C5": 0.01, "C9": -0.63, "C12": 0.03, "C16": -0.63, "C19": 0.03}, "work_function_eV": {"the_layer_alone": 5.24, "with_it": 4.42}, "moment_of_the_cell_μB": {"the_layer_alone": 33.8, "with_it": 32.68}, "wavenumbers_cm-1": "49 69 74 76 90 109 123 134 147 179 183 205 217 230 259 273 284 287 378 410 479 529 581 603 863 873 897 933 938 951 975 984 985 1148 1152 1156 1179 1199 1211 1308 1351 1352 1358 1377 1385 1389 1430 1431 1437 1442 1446 2528 2728 2776 2843 2886 2895 2906 2913 2915 2939 2950 2958 2965 2971 3001", "structure_Å": "Al1 0.00 0.00 3.96; C2 0.80 2.08 4.17; H3 1.01 1.40 5.03; H4 1.81 2.53 4.05; C5 -0.18 3.15 4.68; H6 -1.20 2.77 4.78; H7 0.15 3.56 5.65; H8 -0.23 4.03 4.00; C9 1.62 -1.22 4.40; H10 1.04 -1.98 4.96; H11 2.20 -1.89 3.69; C12 2.68 -0.55 5.30; H13 3.42 -1.28 5.67; H14 3.23 0.23 4.75; H15 2.22 -0.07 6.18; C16 -1.35 -0.12 5.42; H17 -2.11 0.66 5.28; H18 -0.82 0.13 6.36; C19 -2.04 -1.49 5.55; H20 -2.63 -1.72 4.65; H21 -2.72 -1.53 6.42; H22 -1.31 -2.31 5.67; Co(l) 0.62 1.52 2.14; Co(l) -1.08 -0.94 1.91; Co(l) 1.43 -0.93 2.10"}, "notes": ["So that value says nothing of the layer's effect, and isn't given."], "doubts": ["Some of these results are doubtful; see the notes after them."], "notes_on_the_results": {"doubts": ["Al(C2H5)3* has a moment, but r²SCAN+rVV10 would make the whole slab a magnet. So that method ran without spin, and its energy includes rev-vdW-DF2's change with spin, of -4.74 eV.", "Al(C2H5)3* has a moment in RPBE that differs from rev-vdW-DF2's by over 2 μB, so that energy may include the slab's own magnetism.", "In rev-vdW-DF2 5 of 6 starts of Al(C2H5)3* didn't stay as they were. The lowest of those became Al(C2H5)* + 2 C2H5*, 0.29 eV below the given state, which may be short-lived.", "On PET-MAD 75 of 112 starts of Al(C2H5)3* broke up, so it may split as it lands. Its state is only the lowest that stayed whole.", "The layer alone has a moment, but r²SCAN+rVV10 would make the whole slab a magnet. So that method ran without spin, and its energy includes rev-vdW-DF2's change with spin, of -5.00 eV.", "The layer alone has a moment in RPBE that differs from rev-vdW-DF2's by over 2 μB, so that energy may include the slab's own magnetism."]}, "run_times": ["a search for a fragment's layers with the learned potential PET-MAD (85 atoms): 2,120 s on 16 vCPUs (AMD EPYC).", "anneals by molecular dynamics, and relaxations with a learned potential, and not DFT (80 atoms): 112 s on one shared H100.", "relaxations with a learned potential, and not DFT, 2 runs (80 to 102 atoms): 1 to 23 s each on one shared H100.", "rev-vdW-DF2 relaxation of a slab in our DFT code, 11 runs (80 to 102 atoms): 163 to 802 s each on 16 vCPUs (AMD EPYC, Intel Xeon).", "rev-vdW-DF2 single point on a slab in our DFT code, with a search for lower electronic states, 5 runs (80 to 102 atoms): 59 to 337 s each on 16 vCPUs (AMD EPYC, Intel Xeon).", "a search for a fragment's poses with the learned potential PET-MAD (102 atoms): 3,389 s on 16 vCPUs (Intel Xeon).", "r²SCAN+rVV10 single point on a slab in our DFT code, with a search for lower electronic states, 2 runs (80 to 102 atoms): 167 to 275 s each on 16 vCPUs (AMD EPYC, Intel Xeon).", "optB88-vdW single point on a slab in our DFT code, with a search for lower electronic states (80 atoms): 235 s on 16 vCPUs (AMD EPYC).", "RPBE single point on a slab in our DFT code, with a search for lower electronic states (80 atoms): 241 s on 16 vCPUs (Intel Xeon).", "rev-vdW-DF2 single point on a slab in our DFT code, with a search for lower electronic states (102 atoms): 144 s on 32 vCPUs (AMD EPYC).", "rev-vdW-DF2 force constants of an adsorbate by finite differences in our DFT code, 4 runs (102 atoms): 606 to 1,816 s each on 16 vCPUs (AMD EPYC, Intel Xeon).", "optB88-vdW single point on a slab in our DFT code, with a search for lower electronic states (102 atoms): 169 s on 32 vCPUs (AMD EPYC).", "RPBE single point on a slab in our DFT code, with a search for lower electronic states (102 atoms): 301 s on 32 vCPUs (Intel Xeon)."]}